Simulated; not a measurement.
{"formula": "Rh2ZrGa", "space_group": "I4/mmm", "property": "electric field gradients and quadrupole couplings", "method": {"name": "r²SCAN", "program": "dft", "known_error": "In our tests on 74 crystals, 83 quadrupole couplings of various elements lay typically 10% from the measured ones, and within 25% four times in five, though small ones can be far off."}, "notes": ["The gradients are for atoms at rest. Vzz is the tensor's principal value of largest size. A coupling is the size of eQVzz/h, for the isotope's tabulated quadrupole moment Q (Stone, IAEA, INDC(NDS)-0833, 2021)."], "caution": "Some of these results are doubtful; see the notes after them.", "structure": {"cell": {"a": 4.222, "c": 6.96}, "sites": [["Rh", "4d", 0, 0.5, 0.25], ["Zr", "2a", 0, 0, 0], ["Ga", "2b", 0, 0, 0.5]], "relaxed_in": "r²SCAN", "starting_structure": "a calculated one from the Open Quantum Materials Database"}, "values": {"sites": {"Rh": {"Vzz_1e21_V_per_m2": 2.04, "asymmetry": 0.0}, "Zr": {"Vzz_1e21_V_per_m2": -0.63, "asymmetry": 0.0, "isotope": "91Zr", "quadrupole_coupling_size_MHz": 2.7, "highest_NQR_line_MHz": 0.809}, "Ga": {"Vzz_1e21_V_per_m2": -0.11, "asymmetry": 0.0, "Vzz_axis": "along c", "isotope": "69Ga", "quadrupole_coupling_size_MHz": 0.436, "highest_NQR_line_MHz": 0.218}}}, "ground_state": {"method": "r²SCAN", "program": "dft", "energy_above_hull_meV_per_atom": 0, "magnetic_order": "none"}, "notes_on_the_results": {"notes": ["At Ga, a coarser mesh of k-points changes the gradient by 13%.", "By Löwdin's projections, Ga's p orbital along the axis of Vzz holds 0.84 electrons, and the two across it 0.81 each on average. These counts move charge from anions to cations, so they compare only between sites with like neighbours, and to about 0.03 electron. In our tests an imbalance of under 0.2 electron followed the gradient poorly.", "At Rh and Zr, a coarser mesh of k-points may change the gradient by up to a quarter, or by 0.04 × 10²¹ V/m² where it is small."]}, "run_times": {"this_property": ["r²SCAN single point with electric field gradients (4 atoms, 16,384 k-points): 17 s on 16 vCPUs (AMD EPYC).", "r²SCAN single point with electric field gradients (4 atoms, 19×19×19 k-mesh): 25 s on 4 vCPUs (AMD EPYC).", "r²SCAN single point (4 atoms, 3,456 k-points): 21 s on 4 vCPUs (AMD EPYC).", "Together these used 7.6 vCPU-minutes."]}}